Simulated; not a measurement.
{"step": "HfCl4* + SiH3* → HfCl3* + SiH3Cl*", "face": "HfSi(210)", "about": "Part of a network of reactions for the thermal atomic layer deposition of HfSi on itself. The slab was cut from the crystal at rev-vdW-DF2's lattice (a = 6.878, b = 3.778, c = 5.234 Å), and is 6.0 Å thick, with its lowest 42% of atoms held and Si outermost. In rev-vdW-DF2 it had the lowest surface energy of 39 endings of 9 low-index faces that aren't polar, each in its smallest cell, at chemical potentials midway between those of the film's equilibria with its two neighbouring solids. In rev-vdW-DF2's tests of this slab with Cl, CO and an adatom, a finer k-mesh than the energies' moved an energy of adsorption by up to 0.004 eV (0.2%), a wider cell (where the site was the same) by 0.009 eV (0.5%), and more held layers by 0.07 eV (4.1%), where the percentages are of those energies' mean size.", "method": "Plane-wave PAW DFT in our DFT code. rev-vdW-DF2 made the structures and vibrations, from starts that learned potentials proposed, and r²SCAN+rVV10, optB88-vdW and RPBE are single points on those structures. optB88-vdW is close kin to rev-vdW-DF2, so their agreement shows little, and RPBE has no dispersion, so it binds large fragments too weakly. A star marks what is adsorbed. Each fragment is alone in its cell on a clean face, where a film that grows is crowded and rough. Energies are electronic, with no zero-point energy unless they say so. The slab is Hf24Si24, with its lowest 20 atoms held, in a cell of 1.07 nm² by 22.5 Å, with a dipole correction. Its k-mesh is 2×2 shifted for structures and 3×3 for energies, which are extrapolated from a Gaussian smearing of 0.2 eV. Each energy had a search for lower electronic states. rev-vdW-DF2's also tested for a magnet, and the other methods have spin only where it found one. Wavenumbers are with the slab held still, so by the reduced mass the stretch of a bond to one of its atoms is too low, by up to about half where that atom is much the lighter. Reactants and products are each at their lowest found, and apart, from runs that aren't among those timed here. For a metal complex that any cycle doses, a whole silane, H2, O2, O3 and N2O, that is only among the forms in which it lands from the gas. Atoms count as bonded within 1.22 times the sum of their covalent radii plus 0.1 Å, and hollows of different stacking aren't told apart.", "search": "The learned potential PET-MAD began 36 scans and 80 guesses with the bonds half made, and refined the lowest, which it also tried at 24 other places. Another learned potential climbed from 32 copies of the lowest tops. DFT tried 1 of the lowest paths, and a lower one may exist. Moves between sites and conformers are taken to be faster than the step. One calculator jumped between all these structures, which is the likely cause of any warning on its trajectory's energy.", "known_errors": ["Against 15 barriers of small molecules on Ru, Rh, Ir and NiAl, derived from measurements (three are those of functionals that match molecular beams, one of them RPBE), the mean absolute error was 0.41 eV (46% of the mean size) in rev-vdW-DF2, 0.50 (55%) in r²SCAN+rVV10, 0.35 (39%) in optB88-vdW and 0.16 (18%) in RPBE. On average rev-vdW-DF2 put the 7 from the gas 0.56 eV (77%) too low, the 5 splittings on the surface 0.29 eV (31%) too low and the 3 recombinations 0.28 eV (22%) too high. In rev-vdW-DF2, 29 differences between them of over 0.2 eV (0.87 on average) were 58% off, and 86% had the right sign. So rev-vdW-DF2 missed our pass mark (0.2 eV and 25%, with differences under 50% off and 85% right in sign). RPBE met it. Trends between faces are barely tested. No measured case had a halogen, a precursor or a large ligand, or was on Mo or a silicide.", "In all 26 whole reactions that were checked against tabulated enthalpies (of metal halides, carbonyls and RuO₄), all four methods put the way from the gaseous precursor to the film too far uphill, by a mean 1.6 to 1.9 eV a molecule (47% to 57% of the mean size). Their spread doesn't show this error, and how it's shared among the steps is unknown.", "A random 162 steps were searched again on PET-MAD alone, about three times as hard and from another seed. In rev-vdW-DF2 its top was over 0.1 eV lower (about 14% of a typical barrier) in 24, and that much higher in 11. Only 10 of the lower ones were converged saddles that lead to the products, and those were at most 0.5 eV lower.", "As a test of the program alone, VASP made r²SCAN+rVV10 single points on the same structures for 1099 steps of smaller fragments without spin. Its barriers differed from our DFT code's by a mean 0.004 eV (0.6% of their mean size), and by at most 0.03."], "outcome": "The top is a saddle that was converged on DFT's forces, with a negative curvature along its mode. DFT relaxations from its two sides gave the structures before and after it. Those could stop at 0.05 eV/Å, so either may be a shelf and no true minimum.", "top_above_the_reactants_eV": {"rev-vdW-DF2": 0.88, "r²SCAN+rVV10": 1.01, "optB88-vdW": 0.82, "RPBE": 1.02, "range": "0.20 eV, 21% of their mean size (0.19 eV without RPBE)"}, "reaction_energy_eV": {"rev-vdW-DF2": 0.5, "r²SCAN+rVV10": 0.53, "optB88-vdW": 0.53, "RPBE": 0.3, "range": "0.23 eV, 49% of their mean size (0.03 eV without RPBE)", "signs": "agree"}, "rates": {"about": "By transition-state theory, at kT/h over the highest in free energy of the top and the two sides, with no tunnelling, diffusion or count of equivalent paths. Where two fragments meet, a constant is per site, and is to be multiplied by both coverages. The adsorbate's atoms vibrate harmonically on a rigid slab, with imaginary modes and those under 50 cm⁻¹ raised to that, which understates the entropy of what is loosely bound.", "°C": [200, 300, 400], "forward": {"rev-vdW-DF2_zero_point_change_to_the_top_eV": 0.01, "rev-vdW-DF2_prefactor_over_the_top_at_300_°C_per_s": "6.5e+12", "log10_rate_constant_per_s": {"rev-vdW-DF2": [3.3, 5.0, 6.2], "r²SCAN+rVV10": [2.0, 3.9, 5.2], "optB88-vdW": [4.0, 5.5, 6.6], "RPBE": [1.8, 3.8, 5.2], "range": [2.2, 1.7, 1.4], "range_without_RPBE": [2.0, 1.6, 1.4]}}, "backward": {"rev-vdW-DF2_zero_point_change_to_the_top_eV": 0.0, "rev-vdW-DF2_prefactor_over_the_top_at_300_°C_per_s": "1.9e+12", "log10_rate_constant_per_s": {"rev-vdW-DF2": [8.2, 8.9, 9.5], "r²SCAN+rVV10": [7.1, 8.0, 8.7], "optB88-vdW": [9.0, 9.6, 10.1], "RPBE": [4.6, 6.0, 6.9], "range": [4.4, 3.6, 3.2], "range_without_RPBE": [1.9, 1.6, 1.4]}}}, "in_rev-vdW-DF2": {"apart": {"HfCl4*": "Hf to 3 Hf and 2 Si; Cl to 1 Hf (×3)", "SiH3*": "Si to 2 Hf and 1 Si; H to 1 Hf (×2)", "HfCl3*": "Hf to 3 Hf and 2 Si; Cl to 1 Hf (×2)", "SiH3Cl*": "Si to 2 Hf and 1 Si; H to 1 Hf (×2); Cl to 1 Hf"}, "along_the_path": {"before": {"eV_against_the_top_on_the_structures_mesh": -0.34, "parting_Hf1–Cl3_Å": 2.36, "forming_Cl3–Si6_Å": 4.65, "bonded": "Hf to 3 Hf and 2 Si; Cl to 1 Hf (×3); Si to 2 Hf; H to 1 Hf"}, "top": {"eV_against_the_top_on_the_structures_mesh": 0.0, "parting_Hf1–Cl3_Å": 3.21, "forming_Cl3–Si6_Å": 3.08, "bonded": "Hf to 3 Hf and 2 Si; Cl to 1 Hf (×4); Si to 2 Hf and 1 Si; H to 1 Hf"}, "after": {"eV_against_the_top_on_the_structures_mesh": -0.23, "parting_Hf1–Cl3_Å": 4.28, "forming_Cl3–Si6_Å": 2.54, "bonded": "Hf to 3 Hf and 2 Si; Cl to 1 Hf (×4); Si to 2 Hf and 1 Si; H to 1 Hf"}}, "at_the_top": {"bonds_to_the_slab_Å": {"Hf1–Si(s)": [2.59, 2.72], "Hf1–Hf(s)": [3.22, 3.51, 3.6], "Cl2–Hf(s)": [2.62], "Cl3–Hf(s)": [2.6], "Cl4–Hf(s)": [2.67], "Cl5–Hf(s)": [2.81], "Si6–Hf(s)": [2.8, 2.87], "Si6–Si(s)": [2.89], "H7–Hf(s)": [2.07]}, "own_bonds_Å": {"Hf1–Cl2": 2.49, "Hf1–Cl4": 2.49, "Hf1–Cl5": 2.42, "Si6–H7": 1.57, "Si6–H8": 1.5, "Si6–H9": 1.5}, "bader_charge_e": -1.22, "bader_charges_e": {"Hf1": 1.78, "Cl2": -0.67, "Cl3": -0.66, "Cl4": -0.68, "Cl5": -0.66, "Si6": 1.61, "H7": -0.67, "H8": -0.63, "H9": -0.64}, "work_function_eV": {"clean": 4.4, "with_it": 4.6}, "d_band_centre_of_the_bonded_atoms_when_clean_eV": 1.41, "largest_move_of_a_slab_atom_Å": 0.3, "wavenumbers_cm-1": "73i 58 69 71 88 98 104 121 140 155 164 170 191 205 254 261 272 298 403 474 591 737 913 1162 1722 2094 2128", "structure_Å": "Hf1 0.00 0.00 1.67; Cl2 2.21 -1.00 2.25; Cl3 -3.17 0.23 2.16; Cl4 0.30 2.38 2.35; Cl5 -0.97 -2.19 2.00; Si6 -5.10 -2.13 1.76; H7 -6.10 -3.24 1.28; H8 -4.07 -2.89 2.53; H9 -5.95 -1.38 2.75; Si(s) 0.84 0.29 -0.90; Hf(s) -0.73 -1.93 -0.79; Hf(s) 2.55 -1.65 -0.26; Hf(s) 0.22 2.91 -0.27; Si(s) -1.48 0.80 -0.29; Hf(s) -3.80 -0.55 -0.24; Hf(s) -5.85 -3.06 -0.77; Si(s) -6.57 -0.47 -0.09"}}, "run_times": ["a search for a fragment's poses with the learned potential PET-MAD (53 atoms): 531 s on 16 vCPUs (AMD EPYC).", "a search for a step's saddles with the learned potential PET-MAD (57 atoms): 3,597 s on 16 vCPUs (Intel Xeon).", "rev-vdW-DF2 search for a saddle and its ends in our DFT code, with the learned potential PET-MAD choosing the steps (57 atoms): 367 s on 16 vCPUs (AMD EPYC).", "rev-vdW-DF2 relaxation of a slab in our DFT code (48 atoms): 69 s on 16 vCPUs (Intel Xeon).", "rev-vdW-DF2 single point on a slab in our DFT code, with a search for lower electronic states, 3 runs (48 to 57 atoms): 25 to 1,000 s each on 16 vCPUs (Intel Xeon).", "r²SCAN+rVV10 single point on a slab in our DFT code, with a search for lower electronic states, 2 runs (48 to 57 atoms): 90 to 98 s each on 16 vCPUs (AMD EPYC).", "optB88-vdW single point on a slab in our DFT code, with a search for lower electronic states, 2 runs (48 to 57 atoms): 32 to 50 s each on 16 vCPUs (AMD EPYC).", "RPBE single point on a slab in our DFT code, with a search for lower electronic states, 2 runs (48 to 57 atoms): 24 to 43 s each on 16 vCPUs (AMD EPYC).", "searches for saddles and their ends with a learned potential, and not DFT (57 atoms): 30 s on one shared H100.", "rev-vdW-DF2 force constants of an adsorbate by finite differences in our DFT code, 2 runs (57 atoms): 293 to 380 s each on 16 vCPUs (AMD EPYC)."]}